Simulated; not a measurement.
{"formula": "Zr3Co6Si2", "space_group": "Im-3m", "property": "magnetic ground state among collinear orders", "method": {"name": "r²SCAN", "program": "dft", "known_error": "On metals of V to Ni other than oxides and halides in our tests, it told rightly whether a magnet has a net moment or is an antiferromagnet in 82 of 96, made strong magnets' net moments 14% too large on average, and gave moments to 13 of 22 that have no magnetic order. Its competing phases and elements may have used any of our builds. Put on one zero, their energies agreed within 0.13 meV per atom in nine of ten, but about one magnetic run in fifty ended in another state."}, "notes": ["The moments are spins alone, and a site's is that within a sphere whose radius is about 0.4 of its atom's shortest bond.", "Moments that are too large can reverse the polarisation's sign, as they do in iron.", "r²SCAN puts the magnetic metals Cr, Fe and Co too low in energy beside many of their compounds, so one that has been made can seem unstable, most of all where that element is among its competing phases.", "In our tests r²SCAN made most magnetic metals' net moments too large, a few by over half. A weak moment can be several times too large, and even a large one may not be real."], "caution": "Some of these results are doubtful; see the notes after them.", "values": {"magnetic_order": "ferromagnetic", "kind_of_order_is_decided_in_this_method": true, "net_moment_μB_per_formula_unit": 4.71, "magnetisation_T": 0.37, "site_moments_μB": {"Zr": -0.17, "Co": 1.02}, "spin_polarisation_at_fermi_level_percent": -21, "list_of_orders": [{"order": "parallel spins", "energy_meV_per_magnetic_atom": 0}, {"order": "spins opposed in 1/4 of the Co–Co pairs at 2.44 Å, 1/3 at 2.69 Å and half at 4.06 Å", "energy_meV_per_magnetic_atom": 17.4}, {"order": "spins opposed in 1/3 of the Co–Co pairs at 2.44 Å, half at 2.69 Å and 2/3 at 4.06 Å", "energy_meV_per_magnetic_atom": 21}, {"order": "spins opposed in 1/3 of the Co–Co pairs at 2.44 Å, none at 2.69 Å and 2/3 at 4.06 Å", "energy_meV_per_magnetic_atom": 29}, {"order": "spins opposed in all of the Co–Co pairs at 2.44 Å, none at 2.69 Å and none at 4.06 Å (0.6 μB on Co)", "energy_meV_per_magnetic_atom": 49}]}, "structure": {"cell": {"a": 8.423}, "sites": [["Zr", "12e", 0.2812, 0, 0], ["Co", "24h", 0, 0.3406, 0.3406], ["Si", "8c", 0.25, 0.25, 0.25]], "relaxed_in": "r²SCAN", "starting_structure": "a calculated one from the Alexandria database"}, "ground_state": {"method": "r²SCAN", "program": "dft", "energy_above_hull_meV_per_atom": 34}, "notes_on_the_results": {"notes": ["By their coarse meshes of k-points, the list's energies can be several meV off.", "The polarisation is averaged over about 0.1 eV, and is negative since it favours the minority spin.", "This is the lowest state found from 11 collinear starts. The list's distances and energies, per Co, are from rougher runs with fewer k-points, on the structure relaxed from parallel spins. With the two compared states relaxed and with the full k-points, the best other state of short period (spins opposed in 1/3 of the pairs at 2.44 Å, half at 2.69 Å and 2/3 at 4.06 Å) lies 17.6 meV per Co higher. An order that turns over less often, as with two layers up and two down, or unevenly, as with one spin in four, lies closer to parallel spins, at +14.8 meV per Co with the full k-points, but isn't counted as the best other state. The list leaves out further states, from +33 up."]}}